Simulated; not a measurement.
{"formula": "Y3Zn3Al2", "space_group": "Cmcm", "property": "magnetic ground state among collinear orders", "method": {"name": "r²SCAN", "program": "dft", "known_error": "On metals with no moment on V to Ni or in an f shell in our tests, it told rightly whether a magnet has a net moment or is an antiferromagnet in 4 of 7, gave moments to 7 of 18 that have no magnetic order, and made weak magnets' moments several times too large. Its competing phases and elements may have used any of our builds. Put on one zero, their energies agreed within 0.13 meV per atom in nine of ten, but about one magnetic run in fifty ended in another state."}, "notes": ["The moments are spins alone, and a site's is that within a sphere whose radius is about 0.4 of its atom's shortest bond.", "A label such as Y1 counts that element's sites, in the structure's order.", "The polarisation is averaged over about 0.1 eV."], "caution": "Some of these results are doubtful; see the notes after them.", "structure": {"cell": {"a": 4.353, "b": 10.776, "c": 14.467}, "sites": [["Y", "4c", 0, 0.13, 0.25], ["Y", "8f", 0, 0.4154, 0.1119], ["Zn", "4c", 0, 0.8371, 0.25], ["Zn", "8f", 0, 0.1099, 0.0367], ["Al", "8f", 0, 0.2917, 0.5943]], "relaxed_in": "r²SCAN", "starting_structure": "a calculated one from the Alexandria database"}, "values": {"magnetic_order": "ferromagnetic", "kind_of_order_is_decided_in_this_method": false, "net_moment_μB_per_formula_unit": 0.43, "magnetisation_T": 0.029, "site_moments_μB": {"Y1": 0.07, "Y2": 0.05}, "spin_polarisation_at_fermi_level_percent": 35}, "ground_state": {"method": "r²SCAN", "program": "dft", "energy_above_hull_meV_per_atom": 11}, "notes_on_the_results": {"notes": ["The magnetic order is undecided, since a rougher run with opposed spins, which are slight within the atomic spheres, ended near or below parallel spins and wasn't followed up. The values are for the lowest of the other states. DFT often gives a metal weak moments that the real one lacks, so this one's may not be real.", "No state is clearly lower than this one, of those found from seven collinear starts. One rougher run, whose opposed spins are slight within the atomic spheres, ended 0.3 meV per Y above parallel spins, and isn't counted among the other states."]}}